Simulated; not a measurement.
{"formula": "SrSnVO5", "space_group": "C2/c", "property": "a calculation that gave no result", "of": {"calculation": "magnetocrystalline anisotropy", "settings": {"functional": "r2SCAN", "self-consistent": false}}, "method": {"name": "magnetocrystalline anisotropy, for the crystal as relaxed in r²SCAN+U (U = 1 eV on V)", "program": "dft"}, "notes": ["The remaining notes are on the crystal's structure and ground state.", "r²SCAN+U can choose the wrong magnetic order, or give one to a crystal that really has none.", "A U can give moments to a compound with one d electron that really has none, as it does the metal SrVO₃, and VO₂, whose ions really pair."], "structure": {"cell": {"a": 6.817, "b": 9.485, "c": 7.347, "beta": 111.8}, "sites": [["Sr", "4e", 0, 0.332, 0.25], ["Sn", "4a", 0, 0, 0], ["V", "4e", 0, 0.6808, 0.25], ["O", "4e", 0, 0.0769, 0.25], ["O", "8f", 0.1003, 0.2029, 0.6107], ["O", "8f", 0.1787, 0.4372, 0.9215]], "relaxed_in": "r²SCAN+U (U = 1 eV on V)", "starting_structure": "a calculated one from the Alexandria database"}, "ground_state": {"method": "r²SCAN+U", "program": "dft", "energy_above_hull_meV_per_atom": 54, "magnetic_order": "antiferromagnetic"}, "notes_on_the_results": {"notes": ["The anisotropy is not settled, since second variation couldn't be solved, and self-consistent runs alone aren't made for an order of so low a symmetry. The finest k-mesh has 84 points, with a smearing of 0.05 eV."]}, "run_times": {"this_calculation": ["r²SCAN single point with force-theorem magnetic anisotropy, stopped by an error (16 atoms, 45 k-points, spin-polarised): 39 s on 16 vCPUs (AMD EPYC).", "r²SCAN single point (16 atoms, 45 k-points, spin-polarised): 62 s on 4 vCPUs (AMD EPYC).", "r²SCAN single point (16 atoms, 84 k-points, spin-polarised): 22 s on 16 vCPUs (AMD EPYC).", "pymatgen, Ewald sums of magnetic dipoles: 1 s on 4 vCPUs (AMD EPYC).", "Together these used 20 vCPU-minutes."]}}